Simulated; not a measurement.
{"formula": "C26H36N4O6", "space_group": "P-1", "property": "relaxed structure and formation energy", "method": {"name": "r²SCAN+rVV10", "program": "dft", "known_error": "On molecular and organic crystals with hydrogen in our tests, none with a Hubbard U, it put 14 formation energies 0.1 eV per atom below their measured enthalpies, and made volumes 5% too small, on average. Its competing phases and elements may have used any of our builds. Put on one zero, their energies agreed within 0.13 meV per atom in nine of ten, but about one magnetic run in fifty ended in another state."}, "notes": ["The hull is built from a list of measured and predicted phases of these elements, in the same method. Most of those were relaxed by a learned potential and then loosely by DFT, which in a few left the potential's cell as it was.", "The formation energy leaves out zero-point energy, which matters with so much hydrogen, and in our tests those of compounds rich in N–H bonds lay 0.06 to 0.19 eV per atom below their measured enthalpies.", "The cohesive energy is relative to free atoms, and not to free molecules.", "An organic compound can lie far above the hull and still keep, since its bonds change only over high barriers.", "The groups are judged by their atoms' distances, and leave out bonds to metals.", "A label such as C1 counts that element's sites, in the structure's order.", "The formation energy is relative to graphite, H₂ molecules, O₂ molecules and N₂ molecules.", "Our list of phases has no other structure of this formula, so none was compared.", "In a crystal of molecules, the gap in r²SCAN+rVV10 was typically 35 to 45% narrower than by G₀W₀ in our tests."], "structure": {"cell": {"a": 5.116, "b": 11.088, "c": 11.567, "alpha": 69.81, "beta": 79.05, "gamma": 77.31}, "sites": [["C", "2i", 0.014, 0.351, 0.2495], ["C", "2i", 0.0253, 0.9495, 0.176], ["C", "2i", 0.0407, 0.7206, 0.6266], ["C", "2i", 0.087, 0.0161, 0.0373], ["C", "2i", 0.1264, 0.6605, 0.8367], ["C", "2i", 0.2015, 0.9798, 0.2508], ["C", "2i", 0.2382, 0.7996, 0.5925], ["C", "2i", 0.3268, 0.8735, 0.4614], ["C", "2i", 0.368, 0.8051, 0.6856], ["C", "2i", 0.4332, 0.3459, 0.7922], ["C", "2i", 0.4344, 0.454, 0.5585], ["C", "2i", 0.436, 0.5657, 0.327], ["C", "2i", 0.4428, 0.6648, 0.0958], ["H", "2i", 0.0536, 0.1004, 0.5852], ["H", "2i", 0.0525, 0.8435, 0.1961], ["H", "2i", 0.0662, 0.2865, 0.4428], ["H", "2i", 0.0576, 0.1219, 0.0181], ["H", "2i", 0.0913, 0.6076, 0.9349], ["H", "2i", 0.159, 0.417, 0.2186], ["H", "2i", 0.1867, 0.0196, 0.7928], ["H", "2i", 0.1721, 0.0853, 0.2329], ["H", "2i", 0.2159, 0.3803, 0.809], ["H", "2i", 0.2184, 0.4925, 0.5733], ["H", "2i", 0.2205, 0.6052, 0.3412], ["H", "2i", 0.3002, 0.9858, 0.0071], ["H", "2i", 0.4153, 0.949, 0.2236], ["H", "2i", 0.4456, 0.4707, 0.3157], ["H", "2i", 0.4574, 0.7417, 0.9189], ["H", "2i", 0.4487, 0.2474, 0.7876], ["H", "2i", 0.445, 0.3598, 0.545], ["H", "2i", 0.5183, 0.8678, 0.6617], ["O", "2i", 0.2611, 0.6067, 0.1016], ["O", "2i", 0.4375, 0.1059, 0.571], ["O", "2i", 0.4508, 0.2578, 0.0096], ["N", "2i", 0.1409, 0.9127, 0.3827], ["N", "2i", 0.3123, 0.7382, 0.8051]], "relaxed_in": "r²SCAN+rVV10", "before_relaxation": {"source": "a measured one from the Crystallography Open Database", "space_group": "P-1", "cell": {"a": 5.167, "b": 11.646, "c": 11.779, "alpha": 67.87, "beta": 80.58, "gamma": 79.83}, "sites": [["C", "2i", 0.0197, 0.3461, 0.2497], ["C", "2i", 0.0227, 0.9489, 0.1752], ["C", "2i", 0.0368, 0.7222, 0.6273], ["C", "2i", 0.0885, 0.0127, 0.0382], ["C", "2i", 0.1182, 0.6664, 0.8345], ["C", "2i", 0.1996, 0.9755, 0.25], ["C", "2i", 0.2309, 0.7997, 0.5916], ["C", "2i", 0.3197, 0.8719, 0.4608], ["C", "2i", 0.3598, 0.8062, 0.6832], ["C", "2i", 0.4348, 0.3503, 0.7911], ["C", "2i", 0.4371, 0.4551, 0.5584], ["C", "2i", 0.4379, 0.5627, 0.3278], ["C", "2i", 0.4431, 0.6614, 0.0979], ["H", "2i", 0.011, 0.101, 0.5931], ["H", "2i", 0.0395, 0.8594, 0.1946], ["H", "2i", 0.0554, 0.2839, 0.4313], ["H", "2i", 0.0727, 0.1021, 0.019], ["H", "2i", 0.0799, 0.6197, 0.9175], ["H", "2i", 0.1488, 0.3998, 0.224], ["H", "2i", 0.1597, 0.0234, 0.8018], ["H", "2i", 0.1787, 0.0647, 0.2329], ["H", "2i", 0.2483, 0.3807, 0.8007], ["H", "2i", 0.2509, 0.4855, 0.5694], ["H", "2i", 0.2528, 0.595, 0.3384], ["H", "2i", 0.2708, 0.9847, 0.0153], ["H", "2i", 0.3825, 0.95, 0.2256], ["H", "2i", 0.4458, 0.4818, 0.3208], ["H", "2i", 0.448, 0.738, 0.928], ["H", "2i", 0.4489, 0.2682, 0.7859], ["H", "2i", 0.4496, 0.3747, 0.5496], ["H", "2i", 0.492, 0.858, 0.6598], ["O", "2i", 0.2647, 0.607, 0.1027], ["O", "2i", 0.4484, 0.1074, 0.5709], ["O", "2i", 0.4573, 0.2616, 0.0055], ["N", "2i", 0.1383, 0.9103, 0.3813], ["N", "2i", 0.3042, 0.7421, 0.8027]]}}, "values": {"formation_energy_eV_per_atom": -0.278, "energy_above_hull_meV_per_atom": 127, "cohesive_energy_eV_per_atom": 4.73, "band_gap_eV": 3.74, "gap_is_direct": false, "least_direct_gap_eV": 3.78, "density_g_per_cm3": 1.39, "volume_Å3_per_atom": 8.28, "magnetic_order": "none", "covalent_groups_of_non_metals_per_formula_unit": {"C18H22N4O2": 1, "C8H14O4": 1}, "dimensions_of_bonding": 0, "is_polar": false, "nearest_neighbours_Å": {"H–N": 1.02, "H–O": 1.03, "C–H": 1.08, "C–O": 1.22, "C–N": 1.33, "C–C": 1.39}, "neighbours": {"C1 and C3": "1 H at 1.08 to 1.09 Å and 2 C at 1.39 Å (C–C–C 119°)", "C2, C4, C10, C11 and C12": "2 H at 1.09 to 1.10 Å (105 to 106° apart) and 2 C at 1.51 to 1.52 Å (C–C–C 112 to 114°)", "C5 and C9": "1 H at 1.08 Å, 1 N at 1.33 to 1.34 Å and 1 C at 1.39 Å (N–C–C 123°)", "C6": "2 H at 1.09 and 1.10 Å (107° apart), 1 N at 1.45 Å and 1 C at 1.52 Å (N–C–C 111°)", "C7": "3 C (2 at 1.39 and 1 at 1.49 Å)", "C8": "1 O at 1.24 Å, 1 N at 1.34 Å and 1 C at 1.49 Å", "C13": "2 O at 1.22 and 1.32 Å (123° apart) and 1 C at 1.51 Å", "H1": "1 N at 1.02 Å, facing 1 O at 1.95 Å (N–H···O 165°)", "H2, H3, H4, H5, H6, H7, H8, H9, H10, H11, H12, H13, H14, H16, H17 and H18": "1 C at 1.08 to 1.10 Å", "H15": "1 O at 1.03 Å, facing 1 N at 1.64 Å (O–H···N 179°)", "O1 and O2": "1 C at 1.22 to 1.24 Å", "O3": "1 H at 1.03 Å and 1 C at 1.32 Å", "N1": "1 H at 1.02 Å and 2 C at 1.34 and 1.45 Å (C–N–C 123°)", "N2": "2 C at 1.33 and 1.34 Å (118° apart)"}, "lowest_mixture_of_other_formulas": [{"formula": "NH3·H2O", "space_group": "Pbca", "share_of_atoms": 0.389, "formation_energy_eV_per_atom": -0.675}, {"formula": "C", "share_of_atoms": 0.319}, {"formula": "CH4", "space_group": "I-43m", "share_of_atoms": 0.208, "formation_energy_eV_per_atom": -0.258, "structure_is_from": "the Materials Project"}, {"formula": "H2O", "space_group": "R-3", "share_of_atoms": 0.083, "formation_energy_eV_per_atom": -1.067, "structure_is_from": "the Materials Project"}], "energy_above_that_mixture_meV_per_atom": 127}, "measured": ["Measured at an unlisted temperature: a = 5.167 Å, b = 11.646 Å, c = 11.779 Å, α = 67.87°, β = 80.58° and γ = 79.83° (CrystEngComm, 2014; COD 7214415). The relaxed volume is 7.2% smaller. In the measured cell, the relaxed fractional coordinates put every atom but H within 0.08 Å of its measured place, and every H within 0.24 Å. A measured place of H is often rough, above all where it was found with X-rays, which hardly see H and put it too near the atom that it is bonded to. One C atom's 2 nearest O in the measured crystal lie at a mean of 1.24 Å, and in the relaxed one the same atoms lie at a mean of 1.27 Å. Either the calculation or the measurement may be at fault, since published coordinates are often much less sure than the cell."], "notes_on_the_results": {"notes": ["DFT reaches this structure both by itself and after a learned potential has taken the relaxation's first steps. No distortion of lower symmetry was looked for, except any that an order of spins or orbitals brings, so the crystal may be unstable against one.", "Its volume ends 7% smaller than in the measured structure from which it began. The calculation leaves out thermal and zero-point expansion.", "The strongest bonds, judged by their lengths, form separate C₁₈H₂₂O₂N₄ and C₈H₁₄O₄ groups, and the shortest contact between those is H–N at 1.64 Å. Between atoms other than H it is O–N at 2.67 Å.", "No moments survive from a start with parallel spins.", "The band gap is indirect, from the zone-boundary point k = (0.5, 0, 0.5) to Γ. The least direct gap lies at the zone-boundary point k = (0, 0.5, 0.5). Here k is in the reciprocal axes of the conventional cell."]}, "run_times": {"relaxation_and_ground_state": ["The learned potential PET-MAD, first guess at the structure, which DFT may not use (72 atoms): 59 s on 4 vCPUs (AMD EPYC).", "r²SCAN+rVV10 single point, 2 runs (72 atoms, 16 k-points, spin-polarised): 14 s each on 16 vCPUs (AMD EPYC).", "r²SCAN+rVV10 relaxation, 5 runs (72 atoms): from 9 s (16 k-points, 2 steps) to 49 s (16 k-points, 17 steps) on 16 vCPUs (AMD EPYC), summing to 2.3 min.", "r²SCAN+rVV10 single point with band energies, 2 runs (72 atoms, 16 k-points): 20 s (bands at 38 k-points) and 25 s (bands at 81 k-points) on 16 vCPUs (AMD EPYC).", "Together these used 60 vCPU-minutes."]}}